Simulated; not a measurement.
{"material": "amorphous SiO₂/largely crystalline HfO₂ with an oxide layer of 75% In and 25% V", "family": "dipole layers between amorphous silica and largely crystalline hafnia", "design": {"dopant": "In", "codopant": "V", "share": 25}, "added_cations_1e14_per_cm2": {"In": 5.44, "V": 1.81}, "method": "Learned potentials made this structure. NEP89 quenched the two films, and PET-MAD relaxed them, and then, with every mass set to 25 u, melted the middle of the stack at 5000 K, held it at 3200 K for 4.5 ps, cooled it to 1400 K in 9 ps and then to 100 K, and relaxed it. r²SCAN at 500 eV (PAW, Γ point, dipole correction) then relaxed it for up to 12 steps, towards 0.12 eV/Å. Atoms tagged 0 stayed where the potentials put them, and those tagged 2 moved as one body. The undoped stacks' and crystalline oxides' values were calculated beforehand in the DFT code, with the same PAW files. A threshold shift is the vacuum step of a blank, which is the same stack with a layer of HfO₂, less this stack's.", "check_against_measurements": "This method missed its check: for six elements, differences between mean shifts were 0.32 V off, where 0.25 was allowed and predicting no change gives 0.44. That supports a large change's direction, and not its size. The other quantities are unchecked. No measured shift was compared for In. No measured shift was compared for V.", "limits": "There is no silicon channel, gate metal or fixed charge, and the layer was put at the interface by hand. The potentials have no explicit long-range electrostatics. PET-MAD's energies favour large dipoles more than r²SCAN's do, so it probably exaggerates differences between layers. The slab's free faces can set its gap. The melt's height is fixed by an assumed volume for each oxide, which the added thickness mostly repeats.", "note": "This is one small glass. Its step scatters from glass to glass by 0.6 to 1.2 V, depending on the layer, so only the mean of many is a prediction. A state's shares are as the DFT code divides it among the atoms, and another division would give other shares.", "zero_of_the_shifts": "The blank only adds HfO₂ to HfO₂, which should shift nothing, yet its vacuum step lies 0.26 ± 0.05 V from that of the stack with no layer, for an unknown cause. So the zero of these shifts is unsure by about that much, and those from the blank were mostly more negative than the measured ones. This layer's mean shift is negative from the blank and positive from the stack with no layer, so the calculation doesn't show which way it moves a threshold.", "threshold_shift_of_all_cells_V": {"mean": -0.093, "standard_error": 0.066, "cells": 123, "mean_from_the_stack_with_no_layer": 0.174}, "r2SCAN": {"vacuum_step_hafnia_less_silica_eV": -1.782, "slab_gap_eV": 2.006, "highest_filled_state_shares": {"O": 0.95, "Si": 0.01, "Hf": 0.0, "V": 0.0, "In": 0.04}, "lowest_empty_state_shares": {"O": 0.28, "Si": 0.0, "Hf": 0.01, "V": 0.65, "In": 0.05}, "threshold_shift_V": -0.04, "largest_force_left_eV_per_angstrom": 0.093, "dopants": {"In": {"effective_coordination_number": 4.67, "oxygen_bond_angstrom": 2.131, "share_of_its_oxygens_on_Si": 0.39, "share_of_its_oxygens_on_Hf": 0.52}, "V": {"effective_coordination_number": 3.7, "oxygen_bond_angstrom": 1.713, "share_of_its_oxygens_on_Si": 0.0, "share_of_its_oxygens_on_Hf": 0.57}}, "Si_O_Si_bridges": 44, "oxygens_on_one_Si": 8, "O_O_bonds": 0}, "structure_from_the_learned_potentials": {"cell_angstrom": [10.5, 10.5, 29.0], "elements": "O O Si O O O O O O Si Si Si Si O O Si O Si O O O Si Si O O Si O O Si O O O O Si O Si Si O O Si O O O O O O O O Si O O O Si O O O O Si Si Si Si O Si Si O O O O O Si O O Hf O O Hf O Hf Hf O O O Hf Hf O O Hf O Hf O Hf O O O Hf O Hf O O O O O Hf O O O O O O O O O O O O O O O O Hf O O Hf Hf O O O Hf O O Hf Hf O O O Hf O O Hf Hf O Hf Hf Hf V O O O V O O O O In O O In In O In O O In O In O", "tags": "1100100101001000111011101110101010011110011010010110010101100001001110102121212121212111222222121111122122221112111121111112112222112222122121221111111111111111111111", "positions_angstrom": [[7.777, 3.603, 11.722], [4.492, 8.563, 9.769], [0.344, 5.976, 6.097], [9.718, 9.804, 5.286], [3.375, 2.8, 9.681], [4.152, 6.838, 7.784], [7.251, 0.693, 5.17], [8.266, 5.598, 9.094], [0.529, 8.757, 7.404], [4.696, 8.566, 11.362], [0.458, 9.596, 8.776], [3.5, 6.407, 6.357], [7.642, 4.974, 12.572], [6.832, 5.11, 6.647], [0.654, 3.058, 7.829], [5.507, 4.121, 6.515], [6.936, 10.319, 9.62], [9.806, 8.795, 11.211], [10.122, 4.735, 10.942], [6.113, 8.684, 7.79], [1.025, 2.348, 10.388], [4.896, 3.318, 9.649], [9.099, 5.905, 10.491], [4.323, 5.068, 5.9], [0.71, 9.45, 11.903], [2.146, 9.613, 11.145], [6.104, 5.048, 13.104], [5.189, 3.599, 8.023], [0.162, 2.073, 9.077], [5.562, 2.706, 5.643], [8.736, 5.206, 13.742], [8.28, 10.356, 7.373], [5.518, 9.946, 11.703], [6.818, 10.139, 8.056], [4.544, 0.043, 5.254], [2.544, 2.164, 10.908], [2.975, 5.046, 14.564], [5.192, 7.098, 11.799], [9.666, 9.534, 9.761], [5.759, 1.071, 5.807], [3.595, 9.379, 7.404], [2.542, 2.98, 12.274], [5.686, 2.015, 10.306], [9.48, 6.137, 7.027], [2.801, 0.581, 11.091], [8.721, 3.647, 7.377], [3.735, 7.748, 5.395], [1.76, 9.126, 9.642], [0.486, 8.895, 5.77], [9.172, 2.149, 9.813], [9.971, 7.27, 10.697], [1.92, 6.02, 6.575], [4.563, 8.34, 8.208], [7.853, 6.156, 11.503], [1.916, 9.595, 5.325], [4.958, 4.614, 10.71], [0.292, 7.362, 5.201], [4.884, 5.519, 12.111], [6.336, 0.61, 10.876], [8.717, 0.44, 5.902], [3.476, 9.358, 5.776], [0.119, 4.393, 5.618], [10.071, 3.192, 6.612], [8.633, 2.288, 11.373], [9.642, 1.796, 5.9], [0.574, 0.648, 8.4], [3.188, 8.694, 11.948], [9.78, 2.157, 12.547], [7.609, 1.08, 11.753], [8.234, 5.179, 7.514], [8.848, 9.211, 12.416], [5.866, 0.78, 7.403], [6.587, 5.83, 22.304], [7.814, 7.972, 14.821], [4.838, 6.944, 22.012], [6.396, 6.857, 18.38], [6.586, 4.457, 23.776], [4.757, 4.227, 19.755], [1.339, 3.167, 23.404], [1.153, 0.701, 14.286], [3.089, 4.458, 23.774], [6.6, 0.374, 20.174], [8.338, 8.417, 23.399], [3.116, 1.518, 18.473], [1.34, 9.672, 21.817], [4.947, 0.368, 18.261], [8.34, 4.335, 19.67], [1.279, 0.369, 18.234], [3.087, 5.83, 22.301], [3.087, 9.707, 23.776], [10.088, 0.584, 22.3], [10.088, 4.46, 23.776], [3.088, 2.017, 23.83], [6.588, 7.267, 23.828], [1.161, 9.508, 19.654], [1.339, 4.421, 21.82], [10.337, 6.704, 18.314], [10.161, 5.599, 20.132], [4.568, 7.983, 18.457], [3.544, 5.432, 13.052], [3.142, 2.876, 20.02], [8.336, 4.422, 21.821], [8.338, 3.166, 23.403], [3.326, 1.25, 16.346], [10.088, 2.018, 23.828], [3.087, 7.266, 23.826], [4.838, 1.695, 22.013], [10.088, 7.27, 23.827], [8.223, 3.006, 18.07], [4.783, 5.445, 18.078], [5.702, 9.635, 15.649], [8.336, 9.671, 21.816], [3.825, 3.825, 15.261], [10.062, 0.337, 20.159], [10.12, 3.132, 19.8], [3.083, 10.47, 20.054], [8.337, 6.946, 22.012], [4.849, 2.909, 18.114], [8.366, 0.563, 18.204], [6.583, 1.743, 18.577], [1.617, 7.977, 18.454], [6.474, 5.625, 20.103], [10.174, 1.755, 18.357], [6.587, 0.581, 22.303], [9.886, 6.609, 16.388], [3.101, 5.476, 20.201], [10.087, 9.71, 23.769], [1.339, 8.417, 23.4], [4.837, 9.668, 21.818], [1.339, 1.698, 22.013], [8.31, 9.617, 19.615], [1.467, 4.191, 19.683], [4.839, 4.419, 21.818], [6.589, 2.017, 23.829], [6.588, 9.708, 23.774], [4.838, 8.414, 23.402], [6.286, 1.726, 16.369], [8.338, 1.698, 22.012], [3.087, 0.581, 22.304], [8.25, 6.014, 15.53], [1.337, 6.947, 22.011], [4.98, 9.49, 19.692], [10.087, 5.832, 22.304], [4.839, 3.166, 23.402], [7.412, 9.246, 15.796], [1.567, 2.813, 18.055], [2.995, 6.306, 15.564], [8.381, 0.124, 15.19], [4.937, 0.787, 15.668], [8.315, 5.894, 18.338], [10.226, 2.193, 16.346], [6.721, 8.352, 19.813], [7.426, 4.076, 15.667], [1.675, 2.307, 15.384], [9.859, 8.378, 19.436], [1.472, 4.281, 14.401], [5.469, 4.308, 16.35], [3.058, 6.689, 17.591], [4.876, 1.193, 14.157], [9.933, 0.12, 13.493], [6.428, 6.311, 16.396], [1.382, 5.428, 18.105], [0.673, 3.842, 12.447], [6.592, 3.123, 20.019], [8.276, 2.242, 15.839], [7.615, 8.652, 17.418]]}, "structure_after_r2SCAN": {"cell_angstrom": [10.5, 10.5, 29.0], "elements": "O O Si O O O O O O Si Si Si Si O O Si O Si O O O Si Si O O Si O O Si O O O O Si O Si Si O O Si O O O O O O O O Si O O O Si O O O O Si Si Si Si O Si Si O O O O O Si O O Hf O O Hf O Hf Hf O O O Hf Hf O O Hf O Hf O Hf O O O Hf O Hf O O O O O Hf O O O O O O O O O O O O O O O O Hf O O Hf Hf O O O Hf O O Hf Hf O O O Hf O O Hf Hf O Hf Hf Hf V O O O V O O O O In O O In In O In O O In O In O", "tags": "1100100101001000111011101110101010011110011010010110010101100001001110102121212121212111222222121111122122221112111121111112112222112222122121221111111111111111111111", "positions_angstrom": [[7.71, 3.557, 11.531], [4.458, 8.559, 9.763], [0.344, 5.976, 6.097], [9.718, 9.804, 5.286], [3.339, 2.765, 9.677], [4.152, 6.838, 7.784], [7.251, 0.693, 5.17], [8.198, 5.626, 9.07], [0.529, 8.757, 7.404], [4.685, 8.518, 11.347], [0.458, 9.596, 8.776], [3.5, 6.407, 6.357], [7.61, 4.869, 12.459], [6.832, 5.11, 6.647], [0.654, 3.058, 7.829], [5.507, 4.121, 6.515], [6.94, 10.3, 9.62], [9.785, 8.759, 11.167], [10.092, 4.708, 10.806], [6.113, 8.684, 7.79], [0.986, 2.323, 10.395], [4.868, 3.265, 9.615], [9.065, 5.892, 10.44], [4.323, 5.068, 5.9], [0.707, 9.351, 11.88], [2.144, 9.566, 11.14], [6.076, 4.958, 13.014], [5.189, 3.599, 8.023], [0.147, 2.063, 9.063], [5.562, 2.706, 5.643], [8.767, 4.968, 13.589], [8.28, 10.356, 7.373], [5.51, 9.885, 11.686], [6.818, 10.139, 8.056], [4.544, 0.043, 5.254], [2.513, 2.127, 10.91], [2.866, 4.996, 14.33], [5.208, 7.052, 11.745], [9.659, 9.52, 9.735], [5.759, 1.071, 5.807], [3.595, 9.379, 7.404], [2.469, 2.944, 12.272], [5.63, 1.953, 10.277], [9.48, 6.137, 7.027], [2.773, 0.544, 11.082], [8.721, 3.647, 7.377], [3.735, 7.748, 5.395], [1.755, 9.104, 9.632], [0.486, 8.895, 5.77], [9.144, 2.079, 9.77], [9.939, 7.243, 10.649], [1.92, 6.02, 6.575], [4.563, 8.34, 8.208], [7.84, 6.119, 11.486], [1.916, 9.595, 5.325], [4.963, 4.581, 10.625], [0.292, 7.362, 5.201], [4.879, 5.476, 12.008], [6.291, 0.566, 10.865], [8.717, 0.44, 5.902], [3.476, 9.358, 5.776], [0.119, 4.393, 5.618], [10.071, 3.192, 6.612], [8.571, 2.22, 11.309], [9.642, 1.796, 5.9], [0.574, 0.648, 8.4], [3.186, 8.648, 11.949], [9.684, 2.133, 12.52], [7.54, 1.053, 11.759], [8.234, 5.179, 7.514], [8.825, 9.223, 12.341], [5.866, 0.78, 7.403], [6.584, 5.507, 21.895], [7.863, 7.688, 14.5], [4.835, 6.621, 21.604], [6.392, 6.596, 18.019], [6.582, 4.134, 23.367], [4.77, 3.903, 19.354], [1.336, 2.844, 22.995], [1.281, 0.702, 14.03], [3.086, 4.134, 23.366], [6.606, 0.084, 19.768], [8.335, 8.094, 22.991], [3.143, 1.199, 18.039], [1.338, 9.349, 21.408], [4.958, 0.063, 17.87], [8.335, 4.036, 19.238], [1.274, 0.092, 17.825], [3.084, 5.507, 21.893], [3.084, 9.384, 23.367], [10.085, 0.261, 21.891], [10.085, 4.137, 23.368], [3.085, 1.694, 23.422], [6.585, 6.943, 23.42], [1.148, 9.25, 19.275], [1.336, 4.098, 21.411], [10.36, 6.444, 17.951], [10.109, 5.287, 19.725], [4.574, 7.689, 18.132], [3.498, 5.376, 12.86], [3.118, 2.569, 19.589], [8.333, 4.099, 21.412], [8.335, 2.843, 22.995], [3.404, 0.976, 15.95], [10.085, 1.695, 23.419], [3.084, 6.943, 23.418], [4.835, 1.372, 21.605], [10.085, 6.946, 23.419], [8.194, 2.73, 17.666], [4.804, 5.156, 17.727], [5.731, 9.386, 15.135], [8.333, 9.348, 21.407], [3.625, 3.684, 15.017], [10.051, 0.046, 19.764], [10.156, 2.825, 19.317], [3.08, 10.179, 19.651], [8.334, 6.623, 21.604], [4.849, 2.616, 17.712], [8.382, 0.288, 17.813], [6.585, 1.45, 18.162], [1.627, 7.68, 18.177], [6.521, 5.314, 19.698], [10.16, 1.444, 17.886], [6.584, 0.258, 21.895], [9.943, 6.532, 16.05], [3.101, 5.182, 19.778], [10.084, 9.387, 23.361], [1.336, 8.094, 22.991], [4.834, 9.345, 21.41], [1.336, 1.375, 21.604], [8.298, 9.328, 19.207], [1.475, 3.868, 19.251], [4.836, 4.096, 21.409], [6.586, 1.693, 23.421], [6.585, 9.384, 23.366], [4.835, 8.091, 22.994], [6.296, 1.425, 15.984], [8.334, 1.374, 21.604], [3.084, 0.258, 21.895], [8.259, 5.801, 15.367], [1.334, 6.623, 21.603], [4.986, 9.209, 19.312], [10.084, 5.509, 21.895], [4.836, 2.842, 22.993], [7.414, 8.984, 15.423], [1.639, 2.539, 17.508], [3.054, 6.233, 15.327], [8.415, -0.135, 14.953], [4.96, 0.542, 15.211], [8.312, 5.558, 17.809], [10.163, 1.995, 15.936], [6.724, 8.058, 19.464], [7.332, 3.862, 15.338], [1.755, 2.3, 15.161], [9.848, 8.105, 19.031], [1.336, 4.349, 14.229], [5.393, 4.113, 15.942], [3.068, 6.41, 17.354], [4.913, 1.115, 13.749], [10.027, 0.055, 13.405], [6.367, 6.127, 16.036], [1.37, 5.131, 17.711], [0.558, 3.804, 12.344], [6.59, 2.814, 19.624], [8.225, 2.061, 15.398], [7.548, 8.404, 17.078]]}, "run_times": ["melt and quench of 2 cells with the learned potential PET-MAD, 64 runs (166 atoms): 2,128 to 5,548 s each on 4 vCPUs (AMD EPYC, Intel Xeon).", "r²SCAN relaxation, 127 runs (166 atoms): 118 to 1,987 s each on 16 vCPUs (AMD EPYC, Intel Xeon).", "HSE06 single point, 4 runs (166 atoms): 522 to 996 s each on 16 vCPUs (AMD EPYC, Intel Xeon)."]}